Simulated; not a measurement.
{"formula": "Er(ClO4)3", "space_group": "P6_3/m", "property": "refractive index and optical absorption", "method": {"name": "r²SCAN by independent particles, moved to HSE06's gap, without excitons, local fields, phonons or spin–orbit coupling", "program": "our DFT code"}, "notes": ["The 4f electrons of Er are held in the core, so every transition from or to them is missing, and the real crystal can absorb light below these onsets.", "The onsets share the error of HSE06's gap. In our tests on 19 crystals other than halides to which it gave over 6 eV, HSE06 missed the measured gap, mostly an edge of absorption, by 0.65 eV on average, and was usually too narrow.", "The remaining notes are on the crystal's structure and ground state.", "Er is calculated as trivalent, with its 4f electrons held in the core, so their moment and levels are left out. Its PAW file is pslibrary's, regenerated with an added f projector that was set by agreement with VASP.", "The gap in r²SCAN is usually too narrow, but the 4f levels that are left out, above all Pr's and Tb's, can really lie inside a wide gap, and make the real one narrower still."], "structure": {"cell": {"a": 9.224, "c": 5.555}, "sites": [["Er", "2c", "1/3", "2/3", 0.25], ["Cl", "6h", 0.3895, 0.0952, 0.25], ["O", "6h", 0.0261, 0.4717, 0.25], ["O", "6h", 0.2144, 0.0214, 0.25], ["O", "12i", 0.203, 0.7429, 0.5393]], "relaxed_in": "r²SCAN", "starting_structure": "a measured one from the Crystallography Open Database"}, "values": {"refractive_index_at_long_wavelengths": 1.66, "electronic_permittivity": 2.77, "refractive_index_at_589_nm": 1.68, "birefringence_at_long_wavelengths": 0.005, "birefringence_at_589_nm": 0.005, "abbe_number": 67, "onset_of_direct_absorption_at_1_per_μm_eV": 7.59, "onset_above_band_gap_eV": 0.32, "onset_of_direct_absorption_at_10_per_μm_eV": 7.9, "direct_absorption_at_589_nm_per_μm": 0, "efficiency_of_an_ideal_solar_cell_0.5_μm_thick_by_direct_absorption_percent": 0.0}, "ground_state": {"method": "r²SCAN", "program": "our DFT code", "energy_above_hull_meV_per_atom": 110, "magnetic_order_without_4f_moments": "none"}, "notes_on_the_results": {"notes": ["Every transition is moved up by 1.30 eV, which makes the least direct gap 7.33 eV, as in HSE06. The band gap in HSE06 is 7.26 eV, and without phonons nothing is absorbed between the two.", "The transition across r²SCAN's least direct gap, at Γ, is weak: its Kane energy 2|p|²/m is 0.13 eV, as a mean over polarisations (0.00 across c and 0.39 along c). Several states lie at each end, and the Kane energy is summed over those at one end. The first transition at that point whose mean Kane energy is 1 eV or more lies 0.30 eV higher.", "Some polarisation reaches 1 per μm at 7.35 eV, and at 7.63 eV all of them do, a spread of 0.28 eV. By axis, it is first reached at 7.63 eV across c and 7.35 eV along c. In between, the strongest absorption falls back to 1.6 per μm, at 7.52 eV.", "Up to 14 eV, the mean ε₂, smoothed, has peaks of 2.6 at 8.8 eV and 5.8 at 10.6 eV."], "on_the_method": {"known_error": "We have no test with 4f electrons held in the core, and in our tests on 54 other crystals with direct gaps over 1.2 eV, it missed the refractive index measured below the gap by 3% on average."}}, "run_times": {"this_property": ["Our DFT code, HSE06 single point with band energies (32 atoms, 16 k-points, bands at 2 k-points): 89 s on 16 vCPUs (AMD EPYC).", "Our DFT code, r²SCAN single point with independent-particle optics, 2 runs (32 atoms, 45 k-points): 39 s (1 k-point for the optics, 73 empty bands) and 25 min (107 empty bands) on 4 vCPUs (AMD EPYC).", "Together these used 2.1 vCPU-hours."]}}